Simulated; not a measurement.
{"formula": "CuRhSnS4", "space_group": "Imma", "property": "dielectric response", "method": {"name": "r²SCAN perturbation theory, at 0 K", "program": "dft", "known_error": "In our tests against measurements, in r²SCAN, electronic permittivities over 5, in transition metals' compounds, were typically 16% too high (12 crystals), and static ones under 20 in those compounds were 13% off (10, mostly measured at room temperature)."}, "notes": ["In our tests on crystals that have gaps under 1.5 eV and no Pb or Bi, the electronic permittivity was up to 40% off.", "Our six compounds of Cu had electronic permittivities 15 to 38% too high.", "The indices and the reflectance, at normal incidence, hold well below the gap and above the vibrations, and the polarisability is by Clausius and Mossotti's relation. A single permittivity is a mean over directions, and the single index and the reflectance follow from the mean electronic permittivity. The principal indices are listed lowest first, and the birefringence is their spread.", "Tensors have x along a and y in the plane of a and b, and a Born tensor is that of the atom at its site's listed position, with a row for each direction of the field. An element's sites are numbered in the structure's order.", "The listed frequencies are harmonic, at Γ and transverse, with each degenerate set given once. Stability away from Γ wasn't calculated.", "The values leave out spin–orbit coupling.", "The remaining notes are on the crystal's structure and ground state.", "r²SCAN puts Cu's and Ag's filled d levels too high, so such a compound's gap is typically 0.6 to 1.1 eV too narrow, and can close."], "caution": "Some of these results are doubtful; see the notes after them.", "values": {"static_permittivity": 13.9, "electronic_permittivity": 11.2, "ionic_permittivity": 2.77, "refractive_index": 3.34, "principal_refractive_indices": [3.308, 3.32, 3.397], "birefringence": 0.089, "reflectance_below_the_gap": 0.291, "electronic_polarisability_Å3_per_formula_unit": 24.1, "static_permittivity_tensor": [[13.2, 0, 0], [0, 15.3, 0], [0, 0, 13.3]], "electronic_permittivity_tensor": [[11.5, 0, 0], [0, 11.0, 0], [0, 0, 10.9]], "born_charges_e": [{"site": "Cu", "mean": 0.42, "tensor": [[0.2, 0, 0], [0, 0.55, 0], [0, 0, 0.5]]}, {"site": "Rh", "mean": 0.16, "tensor": [[1.03, 0, -0.35], [0, -0.09, 0], [-0.34, 0, -0.46]]}, {"site": "Sn", "mean": 3.82, "tensor": [[3.33, 0, 0], [0, 4.57, 1.7], [0, 1.78, 3.55]]}, {"site": "S1", "mean": -0.86, "tensor": [[-1.22, 0, 0], [0, -0.88, -0.46], [0, -0.27, -0.48]]}, {"site": "S2", "mean": -1.34, "tensor": [[-1.06, 0, 0.11], [0, -1.63, 0], [-0.15, 0, -1.32]]}], "infrared_active_frequencies_cm-1": [87, 92, 107, 113, 119, 147, 168, 185, 186, 239, 267, 294, 294, 294, 304, 312, 341, 352, 352, 386], "permittivity_that_each_adds": [0.45, 0.06, 0.0, 0.15, 0.05, 0.29, 0.43, 0.11, 0.21, 0.2, 0.29, 0.04, 0.02, 0.15, 0.02, 0.08, 0.16, 0.04, 0.02, 0.01], "other_optical_frequencies_cm-1": [80, 98, 108, 115, 169, 232, 265, 268, 272, 276, 283, 285, 291, 292, 319, 333, 333, 338, 376], "highest_polar_longitudinal_frequency_cm-1": 386}, "structure": {"cell": {"a": 7.175, "b": 7.209, "c": 10.108}, "sites": [["Cu", "4e", 0, 0.25, 0.6304], ["Rh", "4c", 0.25, 0.25, 0.25], ["Sn", "4a", 0, 0, 0], ["S", "8h", 0, 0.0265, 0.2498], ["S", "8i", 0.2487, 0.25, 0.4864]], "relaxed_in": "r²SCAN", "starting_structure": "a calculated one from the Alexandria database"}, "ground_state": {"method": "r²SCAN", "program": "dft", "energy_above_hull_meV_per_atom": 0, "magnetic_order": "none"}, "notes_on_the_results": {"notes": ["The k-mesh may be coarse for the vibrations. It wasn't refined further, since a small error in their forces would change the static permittivity by under 4%.", "The least direct gap is only 0.98 eV in r²SCAN, whose gaps are usually too narrow, so the electronic permittivity and the figures that grow with it may be too large. In our tests r²SCAN's ε∞ was 7% above measurement in GaAs, but 29% in Cu₂O, whose band edge has d states.", "Of the 2.77 that the ions add to the mean permittivity, 0.45 comes from the vibration at 87 cm⁻¹ (kinetic energy 66% Sn, 15% S and 13% Rh), 0.43 from that at 168 cm⁻¹ (43% Sn, 24% Rh, 21% Cu and 12% S) and 0.29 from that at 267 cm⁻¹ (84% S and 16% Sn). The polar vibrations' mean frequency, weighted by what each adds and taken over inverse squares, is 144 cm⁻¹.", "The lowest optical vibration's kinetic energy is 81% Sn and 13% S, and the highest one's 91% S.", "The structure's symmetry forbids piezoelectricity."]}, "run_times": {"this_property": ["r²SCAN DFPT Γ-point phonons, permittivity and Born charges with their ground state (14 atoms, 108 k-points, further k-points of its own for the field's response): 1.8 min on 16 vCPUs (Intel Xeon)."]}}